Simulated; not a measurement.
{"formula": "Sr3N2", "space_group": "R-3c", "property": "orbital make-up of the electronic states", "method": {"name": "r²SCAN, with Löwdin's projections of the states", "program": "our DFT code", "known_error": "In our tests on 61 crystals, our DFT code and VASP agreed within 0.05 eV on a centre and 1 point on a share nine times in ten, but another choice of orbitals often changes a share by 10 to 60% of itself, and typically moves a centre by 0.1 eV, or by 0.3 for an early metal's d and 0.7 for a metal's p."}, "notes": ["Our DFT code projects the states on free atoms' orbitals, made orthogonal by Löwdin's method, and our own script averages over energy, so counts and shares are approximate.", "A shell's centre is the mean energy of the middle 80% of its filled states, over all its element's atoms, and its marks are the means around their 10% and 90% points. Its count includes its share of the bonds, so a formally empty shell has one too.", "What a shell has below the lowest energy that is counted, as in the 2s bands of N, O and F, is left out, so its count can be short.", "Energies are from the valence-band top, and states are counted down to −12 eV. A shell may have gaps between its marks, so its centre is a mean and needn't be a level. Weight in a distant band can pull a mark far out, and the centre too.", "The shares of the highest filled and the lowest empty state are means over any states that are degenerate with them. Those within 0.3 eV can differ, since a flatter band nearby can outweigh that state.", "The empty d shell of Sr is projected on for the shares, and not for the counts.", "The d shell of Sr is wide enough to take in part of the neighbours' states, so its weight in the filled states can be too high."], "caution": "Some of these results are doubtful; see the notes after them.", "values": {"filled_shells": {"N 2p": {"electrons_per_atom": 4.8, "centre_eV": -0.69, "lower_mark_eV": -1.5, "upper_mark_eV": -0.2}}, "shares_within_0.3_eV_of_the_valence_band_top_percent": {"N 2p": 80, "Sr 4d": 15, "the rest": 5}, "shares_within_0.3_eV_of_the_conduction_band_bottom_percent": {"N 2p": 21, "Sr 4d": 20, "the rest": 59}, "shares_of_the_highest_filled_state_percent": {"N 2p": 85, "Sr 4d": 9, "the rest": 5}, "shares_of_the_lowest_empty_state_percent": {"Sr 4d": 18, "N 2p": 15, "the rest": 67}}, "structure": {"cell": {"a": 6.627, "c": 17.766}, "sites": [["Sr", "18e", 0.299, 0, 0.25], ["N", "12c", 0, 0, 0.1461]], "relaxed_in": "r²SCAN", "starting_structure": "a calculated one from the Alexandria database"}, "ground_state": {"method": "r²SCAN", "program": "our DFT code", "energy_above_hull_meV_per_atom": 37, "magnetic_order": "none"}, "notes_on_the_results": {"notes": ["The rest of the states lies in shells that aren't named, such as most elements' outer s, or in no orbital, as between the atoms. At the conduction-band bottom it is so large that the named shells are a poor description. Most metals' empty p shells aren't projected on, so their neighbours' counts and shares take in part of that weight.", "The remaining notes are on the crystal's structure and ground state.", "Another structure of this formula, one from the Materials Project in space group Ia-3, lies 17 meV per atom below the crystal.", "At its size, the gap in r²SCAN is typically 20 to 40% too narrow, by our tests, and can be under half the real one."]}, "run_times": {"this_property": ["Our DFT code, r²SCAN single point with density of states, 2 runs (10 atoms, 6×6×6 k-mesh, 10×10×10 k-mesh for the density of states): 10 to 13 s each on 16 vCPUs (AMD EPYC).", "Of these, the runs added for the analysis of the shells (methods run: r²SCAN) used 3.5 vCPU-minutes.", "Of these, the runs added for the analysis of the band edges (methods run: r²SCAN) used 2.7 vCPU-minutes.", "A calculation may also rest on runs that weren't added for it."]}}